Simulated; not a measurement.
{"formula": "Ca2GeO4", "space_group": "Pnma", "property": "point defect", "of": {"defect": "O vacancy", "site": ["O", "8d", 0.1637, 0.5438, 0.2837]}, "method": {"name": "DD-RSH-CAM supercell at one k-point, with the atoms relaxed from where r²SCAN left them after a search in PBEsol, and corrected for its size, with r²SCAN's changes of energy in a larger supercell of 280 atoms", "program": "VASP 6.6.1, with our DFT code for the band gap and the permittivities, and pydefect 0.10.1 for the correction", "known_error": "Seven anion vacancies' levels were 0.2 eV from measured ones on average; those tests had no larger supercell and no relaxation in the hybrid."}, "notes": ["Only the nearest neighbours are listed, so longer bonds may be left out. An element's sites are numbered in the order in which the structure lists them.", "In our tests on nine oxides of Zn, Cd or main-group metals, DD-RSH-CAM's gap was always wider than the measured one, by 0.7 eV on average. So this gap may be too wide, and levels may lie nearer one edge or both than is given.", "The remaining notes are on the crystal's structure and ground state.", "The gap in r²SCAN is typically 20 to 30% too narrow, by our tests."], "caution": "Some of these results are doubtful; see the notes after them.", "structure": {"cell": {"a": 11.388, "b": 6.778, "c": 5.238}, "sites": [["Ca", "4a", 0, 0, 0], ["Ca", "4c", 0.2204, 0.25, 0.4922], ["Ge", "4c", 0.4039, 0.25, 0.9303], ["O", "4c", 0.0461, 0.25, 0.7124], ["O", "4c", 0.4072, 0.25, 0.2634], ["O", "8d", 0.1637, 0.5438, 0.2837]], "relaxed_in": "r²SCAN", "starting_structure": "a measured one from the Crystallography Open Database"}, "values": {"host_band_gap_eV": 7.69, "stable_charges": [2, 0], "further_charges_may_be_stable": true, "transition_levels": [{"charges": "+2/0", "above_valence_band_eV": 4.34, "below_conduction_band_eV": 3.35}]}, "ground_state": {"method": "r²SCAN", "program": "our DFT code", "energy_above_hull_meV_per_atom": 0, "magnetic_order": "none"}, "notes_on_the_results": {"notes": ["Charges from +2 to 0 were calculated, in a supercell of 112 atoms whose images lie 12.5 Å apart. There, at one mean-value k-point, away from Γ, VASP relaxed 16 defect structures with PBEsol, and then, with r²SCAN, the best at each charge that the defect held. A relaxation stops, often at its first step in the second functional, once it is predicted to gain under 4 meV more in the first or 8 meV in the second, and that gain is counted. One that runs out of steps may have up to 50 meV left. The size correction (after Kumagai and Oba) uses a static permittivity of 7.6 to 8.1 by axis. Each of three sites of O had its own search through the charges. The numbers here are for the site O3, on which the defect costs least in r²SCAN, to within 0.1 eV, in mid-gap.", "VASP then relaxed the perfect cell and three of the defect's structures in DD-RSH-CAM, on the same lattice. The perfect cell's atoms moved by up to 0.04 Å, which gained 1.20 eV, and the defect's structures were given the same moves beforehand. The valence-band top is the perfect cell's highest level, moved by r²SCAN's step from its k-point to the true top. The gap of 7.69 eV is DD-RSH-CAM's by our DFT code on r²SCAN's structure, plus the 0.09 eV by which relaxing widened it at the cell's k-point. DD-RSH-CAM's share of exact exchange falls from 100% at short range to 33% at long range, which is the inverse of the crystal's electronic permittivity, and is half way between at 0.3 Å.", "With r²SCAN, VASP also relaxed the states that are stable or nearly so in a larger supercell, of 280 atoms whose images lie 16.9 Å apart, and corrected them likewise. That changed their energies by +0.02 eV at +2, −0.01 eV at +1 and 0.00 eV at 0. DD-RSH-CAM wasn't run in that cell, and its energies at those charges are given the same changes.", "As the Fermi level rises through the gap, the defect's charge goes from +2 to 0. (+2/0) lies 4.34 eV above the valence-band top and 3.35 eV below the conduction-band bottom. It takes more than one electron at once (negative U), and there the charge +1 lies 0.18 eV higher. No negative state was found to be stable in the gap.", "Counting from the valence-band top, the study from r²SCAN's energies, in HSE06's gap of 5.5 eV, has (+2/0) at 2.57 eV. That puts (+2/0) 2.89 eV below HSE06's conduction-band bottom.", "At a charge of +2, one Ge atom nearby moves 1.0 Å away from the site, and then has 4 O at 1.71 to 1.86 Å. At a charge of 0, its nearest Ge (at first 1.74 Å away) moves about 0.25 Å inwards.", "The defect's own relaxation in DD-RSH-CAM gained 0.08 eV at +2, 0.04 eV at +1 and 0.03 eV at 0.", "The following capture's numbers are only for information, and aren't settled, since one of its two states isn't counted as stable. At a charge of 0 the defect can capture a hole from the valence-band top, which frees 4.16 eV. The atoms then move, by 2.8 amu^½ Å in mass-weighted distance, and give 1.43 eV to phonons, so the emission peaks at 2.73 eV. Of that relaxation, 0.35 eV is the correction for the cell's size, mostly for the ions' polarisation beyond it. The motion and its forces are only those within the cell. By the forces that set off that motion, the phonons' mean energy is 60 meV, and so the Huang–Rhys factor is 24. That makes the band 0.69 eV wide at half its height in the cold, and 0.76 eV at 300 K. The two states' parabolas cross 1.3 eV up, which is the classical barrier to capture without light. Any error in DD-RSH-CAM's gap passes into these energies. This capture is at the level (+1/0), 4.16 eV above the valence-band top and 3.53 eV below the conduction-band bottom. That isn't among the levels above, since the state at a charge of +1 misses being stable by 0.18 eV where it comes nearest. In that state, with one unpaired electron and 94% of the atoms' spin on one Ge and three O, its nearest Ge (at first 1.74 Å away) moves by under 0.05 Å on average.", "No run was made at a negative charge, since the search stops where PBEsol shows no level of the defect's own for more electrons, so such a state isn't ruled out.", "The levels on the other sites are only for information, and are from r²SCAN's energies in the first supercell, counted from HSE06's valence-band top. On O1 it costs 0.28 eV more in mid-gap, and has (+2/+1) at 1.91 eV; (+1/0) at 2.45 eV. On O2 it costs 0.05 eV less in mid-gap, and has (+2/+1) at 0.89 eV; (+1/0) at 2.04 eV. Another site is within 0.1 eV of the cheapest somewhere in the gap, and its donor and deepest levels may differ from the reported site's by over 0.25 eV, so the real crystal may have both sites' levels.", "The remaining notes are on the crystal's structure and ground state.", "Learned potentials relaxed some other structures of this formula and put them higher, and DFT didn't calculate them, so one may still be lower."]}, "run_times": {"this_property": ["Our DFT code, r²SCAN DFPT permittivity and Born charges with their ground state (28 atoms, 24 k-points, further k-points of its own for the field's response): 15 s on 16 vCPUs (AMD EPYC).", "Our DFT code, RPA@r²SCAN dielectric matrix at one q-point with its ground state (28 atoms, 2 k-points, 1,687 empty bands, 150 eV screening cutoff): 64 s on 16 vCPUs (AMD EPYC).", "Our DFT code, DD-RSH-CAM single point (28 atoms, 18 k-points): 99 s on 16 vCPUs (AMD EPYC).", "Our DFT code, DD-RSH-CAM's screened stand-in single point with band energies (28 atoms, 18 k-points, bands at 6 k-points): 3.4 min on 16 vCPUs (AMD EPYC).", "Our DFT code, r²SCAN single point (28 atoms, 24 k-points): 15 s on 4 vCPUs (AMD EPYC).", "Our DFT code, HSE06 single point with band energies (28 atoms, 18 k-points, bands at 6 k-points): 3.6 min on 16 vCPUs (AMD EPYC).", "Our DFT code, r²SCAN single point with band energies (28 atoms, 64 k-points, bands at 4 k-points): 23 s on 16 vCPUs (AMD EPYC).", "Our DFT code, r²SCAN DFPT Γ-point phonons, permittivity and Born charges with their ground state (28 atoms, 24 k-points, further k-points of its own for the field's response): 71 s on 16 vCPUs (AMD EPYC).", "pydefect, finite-size charge corrections, 24 runs: 2 to 3 s each on 4 vCPUs, summing to 53 s.", "Its runs, timed or not, include those on the perfect crystal, and the semilocal search for the defect's structures."]}}